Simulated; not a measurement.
{"formula": "SbH3F8", "space_group": "P2_1", "property": "orbital make-up of the electronic states", "method": {"name": "r²SCAN+rVV10, with Löwdin's projections of the states", "program": "our DFT code", "known_error": "In our tests on 61 crystals, our DFT code and VASP agreed within 0.05 eV on a centre and 1 point on a share nine times in ten, but another choice of orbitals often changes a share by 10 to 60% of itself, and typically moves a centre by 0.1 eV, or by 0.3 for an early metal's d and 0.7 for a metal's p."}, "notes": ["Our DFT code projects the states on free atoms' orbitals, made orthogonal by Löwdin's method, and our own script averages over energy, so counts and shares are approximate.", "A shell's centre is the mean energy of the middle 80% of its filled states, over all its element's atoms, and its marks are the means around their 10% and 90% points. Its count includes its share of the bonds, so a formally empty shell has one too.", "What a shell has below the lowest energy that is counted, as in the 2s bands of N, O and F, is left out, so its count can be short.", "Energies are from the valence-band top, and states are counted down to −12 eV, or −17 for Sb 5s. A shell may have gaps between its marks, so its centre is a mean and needn't be a level. Weight in a distant band can pull a mark far out, and the centre too.", "The shares of the highest filled and the lowest empty state are means over any states that are degenerate with them. Those within 0.3 eV can differ, since a flatter band nearby can outweigh that state.", "The rest of the states lies in shells that aren't named, such as most elements' outer s, or in no orbital, as between the atoms.", "These states are calculated without spin–orbit coupling, which would split Sb 5p.", "The remaining notes are on the crystal's structure and ground state.", "In a crystal of molecules, the gap in r²SCAN+rVV10 was typically 35 to 45% narrower than by G₀W₀ in our tests."], "caution": "The crystal's structure or ground state is in some doubt; see the notes after the results.", "structure": {"cell": {"a": 4.915, "b": 11.159, "c": 5.292, "beta": 114.21}, "sites": [["Sb", "2a", 0.1649, 0, 0.2372], ["H", "2a", 0.2365, 0.2792, 0.7997], ["H", "2a", 0.2551, 0.8256, 0.6792], ["H", "2a", 0.3912, 0.1885, 0.5895], ["F", "2a", -0.0554, 0.8553, 0.1029], ["F", "2a", 0.0939, 0.5948, 0.0494], ["F", "2a", 0.084, 0.7821, 0.6574], ["F", "2a", 0.0311, 0.5326, 0.5347], ["F", "2a", 0.4078, 0.1498, 0.408], ["F", "2a", 0.4014, 0.2276, 0.8081], ["F", "2a", 0.4535, 0.9127, 0.534], ["F", "2a", 0.4021, 0.9774, 0.0412]], "relaxed_in": "r²SCAN+rVV10", "starting_structure": "a calculated one from the Alexandria database"}, "values": {"filled_shells": {"Sb 5s": {"electrons_per_atom": 0.6, "centre_eV": -7.1, "lower_mark_eV": -8.0, "upper_mark_eV": -5.9}, "Sb 5p": {"electrons_per_atom": 0.8, "centre_eV": -3.79, "lower_mark_eV": -5.4, "upper_mark_eV": -2.3}, "H 1s": {"electrons_per_atom": 0.3, "centre_eV": -6.13, "lower_mark_eV": -8.0, "upper_mark_eV": -3.9}, "F 2p": {"electrons_per_atom": 5.6, "centre_eV": -1.95, "lower_mark_eV": -5.1, "upper_mark_eV": -0.4}}, "shares_within_0.3_eV_of_the_valence_band_top_percent": {"F 2p": 99}, "shares_within_0.3_eV_of_the_conduction_band_bottom_percent": {"Sb 5s": 48, "F 2p": 33, "H 1s": 9, "Sb 5p": 1, "the rest": 9}, "shares_of_the_highest_filled_state_percent": {"F 2p": 100}, "shares_of_the_lowest_empty_state_percent": {"Sb 5s": 47, "F 2p": 31, "H 1s": 11, "the rest": 10}}, "ground_state": {"method": "r²SCAN+rVV10", "program": "our DFT code", "energy_above_hull_meV_per_atom": 20, "magnetic_order": "none"}, "notes_on_the_results": {"notes": ["The remaining notes are on the crystal's structure and ground state.", "The crystal's relaxation moved far from the starting structure."]}, "run_times": {"this_property": ["Our DFT code, r²SCAN+rVV10 single point with density of states (24 atoms, 90 k-points, 780-point k-mesh for the density of states): 71 s on 16 vCPUs (AMD EPYC)."]}}